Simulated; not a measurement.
{"formula": "GeNF", "space_group": "Cmc2_1", "property": "band gap", "method": {"name": "HSE06, without phonons or spin–orbit coupling, but for the values that name the coupling", "program": "dft", "known_error": "In our tests on ten ionic halides to which it gave 4 to 6 eV, HSE06 was 1.1 to 2.6 eV narrower than the measured band gap."}, "notes": ["Coordinates of k are in the reciprocal axes of the conventional cell."], "structure": {"cell": {"a": 3.056, "b": 9.644, "c": 5.148}, "sites": [["Ge", "4a", 0, 0.1917, 0], ["N", "4a", 0, 0.2692, 0.3258], ["F", "4a", 0, 0.0159, 0.0668]], "relaxed_in": "r²SCAN+rVV10", "starting_structure": "a calculated one from the Alexandria database"}, "values": {"band_gap_eV": 4.48, "gap_type": "indirect", "valence_top_at": "zone-boundary point k = (0, 1, 0)", "conduction_bottom_at": "Γ", "least_direct_gap_eV": 4.61, "least_direct_gap_at": "Γ", "band_gap_with_spin_orbit_eV": 4.48}, "ground_state": {"method": "r²SCAN+rVV10", "program": "dft", "energy_above_hull_meV_per_atom": 15, "band_gap_eV": 3.34, "magnetic_order": "none"}, "notes_on_the_results": {"notes": ["Spin–orbit coupling doesn't change the gap in r²SCAN on this structure, and so is taken not to change HSE06's."]}, "run_times": {"this_property": ["HSE06 single point with band energies (6 atoms, 72 k-points, bands at 2 k-points): 12 s on 16 vCPUs (AMD EPYC).", "r²SCAN single point, 2 runs (6 atoms): 2 s (144 k-points) and 5 s (480 k-points) on 4 vCPUs (AMD EPYC).", "r²SCAN single point with band energies, 2 runs (6 atoms, 144 k-points): 3 s (bands at 29 k-points) and 6 s (bands at 166 k-points) on 4 vCPUs (AMD EPYC).", "r²SCAN+SOC single point with band energies (6 atoms, 144 k-points, with a search for the band edges): 23 s on 16 vCPUs (AMD EPYC).", "Together these used 10 vCPU-minutes.", "Of these, the runs added for a study of the band edges with spin–orbit coupling used 7.2 vCPU-minutes."]}}